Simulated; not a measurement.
{"formula": "Ca3C3Se", "space_group": "P-6m2", "property": "infrared spectrum", "method": {"name": "r²SCAN, from the harmonic vibrations at Γ and the Born charges", "program": "dft", "known_error": "In our tests of r²SCAN on 200 measured infrared and Raman lines of 41 crystals, half of the frequencies were within 1.6% and nine in ten within 7%, soft ones worst, but no intensity was compared with a measurement."}, "notes": ["By symmetry, the optical modes are 2A1′ + 2E″, seen in Raman spectra alone; 4A2″, seen in infrared spectra alone; and 4E′, seen in both Raman and infrared spectra.", "Only a few kinds of bond are examined in naming a mode's motion, so it may also stretch others.", "The lines are at their harmonic, transverse frequencies. Stability away from Γ wasn't calculated. Intensities are areas, averaged over directions and for a mole of the formula as it's written. A relative one has the largest as 100, and is null where symmetry forbids the line. Brackets give the direction of the field that is absorbed. Only the main shares of the kinetic energy are given.", "The remaining notes are on the crystal's structure and ground state.", "The gap in r²SCAN is typically 20 to 30% too narrow, by our tests."], "values": {"infrared_active_lines": 8, "strongest_line_cm-1": 1733, "its_intensity_km_per_mol": 2619, "total_intensity_km_per_mol": 5609, "highest_polar_longitudinal_frequency_cm-1": 1778, "lines": [{"frequency_cm-1": 89, "symmetry": "A2″ (∥ c)", "relative_intensity": 7, "raman_active": false, "kinetic_energy": "Ca 71%, Se 18%"}, {"frequency_cm-1": 107, "symmetry": "E′ (⊥ c)", "relative_intensity": 1, "raman_active": true, "kinetic_energy": "Ca 39%, Se 35%, C 26%"}, {"frequency_cm-1": 114, "symmetry": "E″", "relative_intensity": null, "raman_active": true, "kinetic_energy": "Ca 88%"}, {"frequency_cm-1": 161, "symmetry": "E′ (⊥ c)", "relative_intensity": 27, "raman_active": true, "kinetic_energy": "Ca 66%, Se 32%"}, {"frequency_cm-1": 175, "symmetry": "E″", "relative_intensity": null, "raman_active": true, "kinetic_energy": "C 88%", "motion": "turns C₃ groups"}, {"frequency_cm-1": 193, "symmetry": "A2″ (∥ c)", "relative_intensity": 2, "raman_active": false, "kinetic_energy": "Se 49%, C 30%, Ca 21%"}, {"frequency_cm-1": 213, "symmetry": "A2″ (∥ c)", "relative_intensity": 27, "raman_active": false, "kinetic_energy": "Ca 57%, C 43%"}, {"frequency_cm-1": 271, "symmetry": "A1′", "relative_intensity": null, "raman_active": true, "kinetic_energy": "Ca 100%"}, {"frequency_cm-1": 342, "symmetry": "E′ (⊥ c)", "relative_intensity": 49, "raman_active": true, "kinetic_energy": "C 62%, Ca 38%"}, {"frequency_cm-1": 736, "symmetry": "E′ (⊥ c)", "relative_intensity": 0, "raman_active": true, "kinetic_energy": "C 94%", "motion": "bends C₃ groups"}, {"frequency_cm-1": 1145, "symmetry": "A1′", "relative_intensity": null, "raman_active": true, "kinetic_energy": "C 100%", "motion": "stretches C–C symmetrically"}, {"frequency_cm-1": 1733, "symmetry": "A2″ (∥ c)", "relative_intensity": 100, "raman_active": false, "kinetic_energy": "C 100%", "motion": "stretches C–C antisymmetrically"}]}, "structure": {"cell": {"a": 4.076, "c": 9.236}, "sites": [["Ca", "1a", 0, 0, 0], ["Ca", "2h", "1/3", "2/3", 0.3053], ["C", "1e", "2/3", "1/3", 0], ["C", "2i", "2/3", "1/3", 0.1439], ["Se", "1b", 0, 0, 0.5]], "relaxed_in": "r²SCAN", "starting_structure": "a calculated one from the Open Quantum Materials Database"}, "ground_state": {"method": "r²SCAN", "program": "dft", "energy_above_hull_meV_per_atom": 95, "magnetic_order": "none"}, "notes_on_the_results": {"notes": ["The Born charges, as means over directions and each element's atoms, are 2.25 for Ca, −1.43 for C and −2.47 for Se. A line's dipole needn't follow from the mean Born charges, since their principal values run from 0.76 to 3.00 for Ca and from −3.57 to 3.39 for C."]}, "run_times": {"this_property": ["r²SCAN DFPT Γ-point phonons, permittivity and Born charges with their ground state (7 atoms, 147 k-points, further k-points of its own for the field's response): 16 s on 16 vCPUs (AMD EPYC)."]}}